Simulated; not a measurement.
{"formula": "GaUI6", "space_group": "C2/m", "property": "altermagnetism and spin splitting", "method": {"name": "r²SCAN+rVV10", "program": "dft", "known_error": "Its classing of a given order agreed with a second analysis for all 137 antiferromagnets in our tests, so it is as sure as the calculated order and structure."}, "notes": ["These values belong to the calculated collinear order, which may well not be the real one, and another order would have others.", "The values leave out spin–orbit coupling.", "The remaining notes are on the crystal's structure and ground state.", "A partly filled 5f shell has several states in r²SCAN, and a calculation can end in one that is up to 0.1 eV per atom above the lowest, with another gap and another ranking of the magnetic orders.", "The moments on uranium are the spins alone, without the orbital moment, which opposes the spin and is usually as large or larger. The real moments on uranium, and their order, may be quite different, or they may vanish.", "r²SCAN puts the filled 5f levels of uranium too high and the empty ones too low, so the real gap may be much wider than r²SCAN's, as it was by 1.5 to 2 eV in our tests of three dioxides.", "r²SCAN+rVV10 can choose the wrong magnetic order, or give one to a crystal that really has none."], "structure": {"cell": {"a": 7.44, "b": 12.468, "c": 7.414, "beta": 107.44}, "sites": [["Ga", "2a", 0, 0, 0], ["U", "2d", 0, 0.5, 0.5], ["I", "4i", 0.2507, 0, 0.7417], ["I", "8j", 0.2449, 0.3381, 0.7513]], "relaxed_in": "r²SCAN+rVV10", "starting_structure": "a calculated one from the Alexandria database"}, "values": {"is_altermagnet": false, "largest_spin_moment_within_a_sphere_μB": 1.86}, "ground_state": {"method": "r²SCAN+rVV10", "program": "dft", "energy_above_hull_meV_per_atom": 132, "magnetic_order": "antiferromagnetic"}, "notes_on_the_results": {"notes": ["In the calculated order, spins are opposed in half of the U–U pairs at 7.26 Å and in none at 7.41 Å. The real crystal's pattern can be another.", "It isn't an altermagnet, since a translation takes one spin's atoms to the other's, which makes the two spins' bands the same at every k-point. None of the orders that were searched is one."]}}